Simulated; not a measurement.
{"formula": "Rb2KGaF6", "space_group": "Fm-3m", "property": "Seebeck coefficient against doping and temperature", "of": {"carriers": "holes"}, "method": {"name": "Boltzmann equation at a constant relaxation time, on HSE06's bands with spin–orbit coupling, as our own script fitted them to its levels and r²SCAN's", "program": "The DFT code and BoltzTraP2 26.3.1", "known_error": "In our only tests with gaps over 1 eV in r²SCAN, on three oxides and TiCoSb, whose gaps reach 2.2 eV, it fell short of all 14 measured coefficients, typically by a third."}, "notes": ["BoltzTraP2 interpolated the bands from 36 k-points that symmetry leaves distinct, and misses further points near the edges by about 1 meV.", "Each mass is that of one parabolic band with as many holes and the same conductivity or Seebeck coefficient.", "While one sign of carrier conducts, the coefficient depends on how the relaxation time changes with energy, and not on its length. The second set of values has scattering in proportion to the density of states, which in doped crystals missed measurements by more, nearly always falling short, and sometimes had the wrong sign.", "Doping only moves the Fermi level in the static crystal's bands, which is crude at 10²¹ per cm³. Phonon drag and polarons are left out, and whether the crystal can be so doped or so heated isn't calculated.", "The remaining notes are on the crystal's structure and ground state.", "The gap of a halide in r²SCAN is typically 25 to 35% too narrow, by our tests."], "caution": "Some of these results are doubtful; see the notes after them.", "structure": {"cell": {"a": 8.79}, "sites": [["Rb", "8c", 0.25, 0.25, 0.25], ["K", "4a", 0, 0, 0], ["Ga", "4b", 0.5, 0.5, 0.5], ["F", "24e", 0.2843, 0, 0]], "relaxed_in": "r²SCAN", "starting_structure": "a calculated one from the Materials Project"}, "values": {"net_doping_per_cm3": [1e+18, 1e+19, 1e+20, 1e+21], "seebeck_coefficient_microvolt_per_K": {"300 K": [852, 654, 455, 257], "600 K": [903, 705, 507, 308], "900 K": [933, 734, 536, 337]}, "seebeck_coefficient_with_scattering_by_density_of_states_microvolt_per_K": {"300 K": [817, 619, 421, 228], "600 K": [903, 704, 506, 309], "900 K": [945, 747, 549, 351]}, "conductivity_over_relaxation_time_1e18_per_ohm_m_s": {"300 K": [0.0025, 0.025, 0.25, 2.5], "600 K": [0.0017, 0.017, 0.17, 1.7], "900 K": [0.0013, 0.013, 0.13, 1.3]}, "fermi_level_below_the_valence_band_top_eV": {"300 K": [-0.2, -0.14, -0.08, -0.02], "600 K": [-0.45, -0.34, -0.22, -0.09], "900 K": [-0.72, -0.54, -0.36, -0.18]}, "conductivity_mass_in_electron_masses": {"300 K": [11, 11, 11, 12], "600 K": [17, 17, 17, 17], "900 K": [21, 21, 21, 21]}, "seebeck_mass_in_electron_masses": {"300 K": [16, 16, 16, 16], "600 K": [12, 12, 12, 12], "900 K": [10, 10, 10, 9.8]}, "highest_power_factor_over_relaxation_time_1e10_W_per_m_K2_s": {"300 K": 16, "600 K": 16, "900 K": 15}, "doping_at_that_power_factor_per_cm3": {"300 K": 1e+21, "600 K": 1e+21, "900 K": 1e+21}, "seebeck_coefficient_at_that_power_factor_microvolt_per_K": {"300 K": 257, "600 K": 308, "900 K": 337}, "gap_of_these_bands_eV": 8.44}, "ground_state": {"method": "r²SCAN", "program": "dft", "energy_above_hull_meV_per_atom": 0, "magnetic_order": "none"}, "notes_on_the_results": {"notes": ["The holes are so heavy that they may hop rather than move in bands, which the calculation assumes.", "The bands are r²SCAN's, corrected by a fit to HSE06's own levels at 36 k-points. Near the edges the fit misses a point that is left out of it by about 2 meV, on average.", "The bands have a gap of 8.44 eV, against a gap of 7.10 eV in r²SCAN with spin–orbit coupling.", "Within 0.3 eV of their top, the valence bands have maxima at Γ (one valley, shared by 2 bands), at Γ (one valley, 0.04 eV lower), at a point near k = (0.5, 0.5, 0) (12 valleys, 0.23 eV lower) and at L (4 valleys, 0.25 eV lower). Here k is in the reciprocal axes of the conventional cell. Valleys with a barrier of under 15 meV between them count as one.", "The highest power factor is sought among the dopings of 10¹⁷ to 10²¹ per cm³ that give the coefficient the carriers' own sign, and leave the Fermi level within 0.5 eV of the gap. At 300, 600 and 900 K it is still rising at one of those limits."]}, "run_times": {"this_property": ["r²SCAN+SOC single point with band energies, 2 runs (10 atoms, 4×4×4 k-mesh): 4 s (bands at 16 k-points) and 9 s (bands at 38 k-points) on 16 vCPUs.", "r²SCAN+SOC single point with band energies, 2 runs (10 atoms, 4×4×4 k-mesh): 12 s (bands at 4 k-points) and 15 s (bands at 10 k-points) on 4 vCPUs (Intel Xeon).", "Gaussian-process model of a hybrid's correction to the bands, 3 runs: 1 s each on 4 vCPUs (AMD EPYC), summing to 3 s.", "HSE06+SOC single point with band energies, 2 runs (10 atoms, 3×3×3 k-mesh, light settings): 35 s (bands at 8 k-points) and 85 s (bands at 24 k-points) on 16 vCPUs (Intel Xeon).", "BoltzTraP2, band interpolation and Boltzmann transport (10 atoms, 12 bands, 36 irreducible k-points): 6 s on 4 vCPUs (AMD EPYC).", "BoltzTraP2, band interpolation and search for valleys (10 atoms, 12 bands, 36 irreducible k-points): 3 s on 4 vCPUs (AMD EPYC).", "Together these used 38 vCPU-minutes."]}}